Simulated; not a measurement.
{"formula": "Hf4SnGeN2", "space_group": "P-6m2", "property": "relaxed structure and formation energy", "method": {"name": "r²SCAN", "program": "dft", "known_error": "On compounds other than oxides and halides in our tests, it missed measured formation enthalpies by 0.06 eV per atom and volumes by 1.6% on average. Its competing phases and elements may have used any of our builds. Put on one zero, their energies agreed within 0.13 meV per atom in nine of ten, but about one magnetic run in fifty ended in another state."}, "notes": ["A learned potential took the relaxation's first steps, and DFT finished it. No distortion of lower symmetry was looked for, except any that an order of spins or orbitals brings, so the crystal may be unstable against one.", "The values with spin–orbit coupling rest on a further run, with no atom moved. All the others leave it out.", "The hull is built from a list of measured and predicted phases of these elements, in the same method. Most of those were relaxed by a learned potential and then loosely by DFT, which in a few left the potential's cell as it was.", "In our tests the cohesive energies of 22 transition metals missed by 0.4 eV per atom on average, and a compound carries its elements' errors in proportion.", "The states at the Fermi level are averaged over about 0.1 eV.", "A label such as Hf1 counts that element's sites, in the structure's order.", "The formation energy is relative to hcp Hf, grey Sn, diamond Ge and N₂ molecules.", "Our list of phases has no other structure of this formula, so none was compared."], "structure": {"cell": {"a": 3.249, "c": 13.904}, "sites": [["Hf", "2g", 0, 0, 0.3498], ["Hf", "2h", "1/3", "2/3", 0.1704], ["Sn", "1a", 0, 0, 0], ["Ge", "1d", "1/3", "2/3", 0.5], ["N", "2i", "2/3", "1/3", 0.261]], "relaxed_in": "r²SCAN", "before_relaxation": {"source": "a calculated one from the Open Quantum Materials Database", "space_group": "P-6m2", "cell": {"a": 3.242, "c": 14.042}, "sites": [["Hf", "2g", 0, 0, 0.3481], ["Hf", "2h", "1/3", "2/3", 0.1701], ["Sn", "1a", 0, 0, 0], ["Ge", "1d", "1/3", "2/3", 0.5], ["N", "2i", "2/3", "1/3", 0.2597]]}}, "values": {"formation_energy_eV_per_atom": -1.135, "energy_above_hull_meV_per_atom": 127, "cohesive_energy_eV_per_atom": 6.41, "band_gap_eV": 0.0, "states_at_fermi_level_per_eV_per_atom": 0.36, "unenhanced_sommerfeld_coefficient_mJ_per_K2_per_mol_of_atoms": 0.86, "density_g_per_cm3": 12.19, "volume_Å3_per_atom": 15.89, "magnetic_order": "none", "formation_energy_with_spin_orbit_eV_per_atom": -1.134, "band_gap_with_spin_orbit_eV": 0.0, "states_at_fermi_level_with_spin_orbit_per_eV_per_atom": 0.37, "dimensions_of_bonding": 3, "is_polar": false, "nearest_neighbours_Å": {"Hf–N": 2.25, "Hf–Ge": 2.81, "Hf–Sn": 3.02}, "neighbours": {"Hf1": "3 N at 2.25 Å, 3 Ge at 2.81 Å and 9 Hf (3 at 3.12 and 6 at 3.25 Å)", "Hf2": "3 N at 2.26 Å, 3 Sn at 3.02 Å and 9 Hf (3 at 3.12 and 6 at 3.25 Å)", "Sn": "6 Hf at 3.02 Å and 6 Sn at 3.25 Å [anticuboctahedron]", "Ge": "6 Hf at 2.81 Å [distorted trigonal prism]", "N": "6 Hf (3 at 2.25 and 3 at 2.26 Å) [NHf₆ octahedron]"}, "shortest_distances_of_other_pairs_Å": {"Ge–Ge": 3.25}, "lowest_mixture_of_other_formulas": [{"formula": "HfN", "space_group": "P6_3/mmc", "share_of_atoms": 0.5, "formation_energy_eV_per_atom": -1.918, "structure_is_from": "OQMD"}, {"formula": "Hf5Ge4", "space_group": "Pnma", "share_of_atoms": 0.225, "formation_energy_eV_per_atom": -0.763, "structure_is_from": "the Materials Project"}, {"formula": "Hf5Sn3Ge", "space_group": "P6_3/mcm", "share_of_atoms": 0.225, "formation_energy_eV_per_atom": -0.581, "structure_is_by_analogy": true}, {"formula": "Sn", "share_of_atoms": 0.05}], "energy_above_that_mixture_meV_per_atom": 127}, "notes_on_the_results": {"notes": ["Through its 3 N, each Hf shares edges with 3 Hf, and corners with 9 Hf (Hf–N–Hf 92 to 179°). That count leaves out Sn and Ge.", "The HfN in the mixture lies 39 meV per atom below a measured form, which is in space group Fm-3m (COD 1539063).", "No lower state came from starting with parallel spins."]}, "run_times": {"relaxation_and_ground_state": ["The learned potential PET-MAD, first guess at the structure, which DFT may not use (8 atoms): 9 s on 4 vCPUs (AMD EPYC).", "r²SCAN single point, 5 runs (8 atoms): from 13 s (363 k-points, light settings) to 26 s (900 k-points) on 4 vCPUs (AMD EPYC), summing to 90 s.", "r²SCAN relaxation (8 atoms, 363 k-points, 6 steps): 20 s on 4 vCPUs (AMD EPYC).", "r²SCAN relaxation (8 atoms, 900 k-points, 7 steps): 23 s on 16 vCPUs (AMD EPYC).", "r²SCAN single point with band energies (8 atoms, 432 k-points, bands at 150 k-points): 29 s on 4 vCPUs (AMD EPYC).", "r²SCAN single point with density of states (8 atoms, 243 k-points, 1,944-point k-mesh for the density of states): 30 s on 4 vCPUs (AMD EPYC).", "r²SCAN+SOC single point with density of states (8 atoms, 243 k-points, 1,944-point k-mesh for the density of states): 22 s on 16 vCPUs (AMD EPYC).", "Together these used 24 vCPU-minutes."]}}